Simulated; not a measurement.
{"formula": "SrMn3(P2O7)2", "space_group": "P2_1/c", "property": "lattice thermal conductivity", "of": {"temperature_K": 600}, "method": {"name": "the phonons' Boltzmann equation with three-phonon, four-phonon and isotope scattering but none by spins, and wave-like tunnelling between branches, on forces from r²SCAN+U", "program": "The DFT code, phono3py 4.13 and FourPhonon 1.3, with our own scripts for the force constants", "known_error": "In our test of r²SCAN near 300 K on 7 crystals with such strongly damped phonons, it was typically a factor of 1.4 from the measured value, and mostly too low. None of those was a metal or a magnet, or held hydrogen."}, "notes": ["The conductivity is a mean over directions, for the perfect lattice as it is at 0 K, whether or not that survives to this temperature.", "The force constants were fitted to the forces in 70 randomly displaced supercells, with Born charges found by perturbation theory with PBEsol+U, on the crystal as relaxed in that, with a U of 3.9 eV on Mn.", "The forces are those of the ferrimagnetic state that was calculated, at 0 K. Heat that the spins carry is left out, and so is their scattering of phonons. That scattering would lower the lattice's part, above all where the spins are disordered. In our test at 300 K, MnF₂, MnO and MnTe, and NiO and Fe₂O₃ with a U, came out at 0.7 to 1.4 times their measured conductivities, but Cr₂O₃ at 3.4 times.", "The strongest bonds set the cubic forces' share, which says little of a loosely held atom.", "The carriers' medians are weighted by the heat that each mode carries, and that of the free path needn't be the product of the other two. These medians follow whichever modes still carry the heat, so more scattering can raise them.", "Branches are counted from the lowest at each wavevector.", "The phonons' mesh has 125 wavevectors, and a listed mode's share of the heat is that of all its equivalent wavevectors together. The modes nearest Γ also stand for the longer waves that the mesh misses, so their shares, and those of the lowest frequencies, depend on the mesh.", "Tunnelling between branches is in the conductivity, and is left out of the shares of the heat and of the medians.", "An element's sites are numbered in the order in which the structure lists them.", "The heat capacity and the diffusivity too are the vibrations' alone.", "Wavevectors q are in the reciprocal axes of the conventional cell.", "The remaining notes are on the crystal's structure and ground state.", "In our tests on oxides of divalent Mn or Ni, the gap in r²SCAN with a U was mostly too narrow, by up to 1.8 eV.", "r²SCAN+U can choose the wrong magnetic order, or give one to a crystal that really has none."], "caution": "Some of these results are doubtful; see the notes after them.", "structure": {"cell": {"a": 7.69, "b": 7.819, "c": 9.662, "beta": 111.68}, "sites": [["Sr", "2a", 0, 0, 0], ["Mn", "2b", 0.5, 0, 0], ["Mn", "4e", 0.3078, 0.1201, 0.4668], ["P", "4e", 0.106, 0.061, 0.7044], ["P", "4e", 0.3803, 0.7044, 0.1925], ["O", "4e", 0.0889, 0.5212, 0.8], ["O", "4e", 0.1213, 0.1833, 0.5884], ["O", "4e", 0.1819, 0.6227, 0.1776], ["O", "4e", 0.2298, 0.117, 0.864], ["O", "4e", 0.3309, 0.8735, 0.1113], ["O", "4e", 0.4666, 0.5815, 0.1132], ["O", "4e", 0.4907, 0.7143, 0.359]], "relaxed_in": "r²SCAN+U (U = 1.7 eV on Mn)", "starting_structure": "a measured one from the Crystallography Open Database"}, "values": {"conductivity_W_per_m_K": 1.5, "conductivity_by_axis_W_per_m_K": {"a": 1.6, "b": 1.4, "c": 1.6}, "principal_conductivities_W_per_m_K": [1.4, 1.6, 1.7], "isotopically_pure_conductivity_W_per_m_K": 1.5, "conductivity_in_100_nm_grains_W_per_m_K": 1.4, "conductivity_by_axis_within_one_100_nm_grain_W_per_m_K": {"a": 1.5, "b": 1.3, "c": 1.5}, "frequency_below_which_heat_is_carried_in_100_nm_grains_cm-1": {"50%": 60, "90%": 210}, "percent_of_heat_by_the_lowest_three_branches_in_100_nm_grains": 68, "lattice_thermal_diffusivity_mm2_per_s": 0.52, "isochoric_heat_capacity_MJ_per_m3_K": 2.93, "heat_carriers": {"median_free_path_nm": 9.4, "median_speed_km_per_s": 3.0, "median_lifetime_ps": 2.8, "percent_of_heat_capacity_that_carries_half_the_heat": 0.49}, "frequency_below_which_heat_is_carried_cm-1": {"50%": 58, "90%": 191}, "percent_of_heat_by_frequency_cm-1": {"0 to 50": 32, "50 to 100": 46, "100 to 150": 8, "150 to 200": 5, "200 to 250": 2, "250 to 300": 1, "300 to 350": 0, "350 to 400": 1, "400 to 450": 0, "450 to 500": 0, "over 500": 5}, "percent_of_heat_by_branch": {"1": 25, "2": 24, "3": 22, "4": 1, "5": 2, "6": 1, "7 to 132": 24}, "modes_that_carry_the_most_heat": [{"branch": 3, "at": "q = (0, 0, 1/5)", "equivalent_wavevectors": 2, "frequency_cm-1": 51, "speed_km_per_s": 6.7, "lifetime_ps": 6.6, "percent_of_heat": 6.2}, {"branch": 3, "at": "q = (1/5, 0, −1/5)", "equivalent_wavevectors": 2, "frequency_cm-1": 58, "speed_km_per_s": 5.7, "lifetime_ps": 3.6, "percent_of_heat": 3.0}, {"branch": 3, "at": "q = (1/5, 0, 0)", "equivalent_wavevectors": 2, "frequency_cm-1": 55, "speed_km_per_s": 5.5, "lifetime_ps": 3.8, "percent_of_heat": 3.0}, {"branch": 3, "at": "q = (1/5, 1/5, −1/5)", "equivalent_wavevectors": 4, "frequency_cm-1": 75, "speed_km_per_s": 4.8, "lifetime_ps": 2.8, "percent_of_heat": 2.8}, {"branch": 2, "at": "q = (1/5, 0, −1/5)", "equivalent_wavevectors": 2, "frequency_cm-1": 35, "speed_km_per_s": 3.5, "lifetime_ps": 8.5, "percent_of_heat": 2.7}, {"branch": 2, "at": "q = (0, 1/5, 0)", "equivalent_wavevectors": 2, "frequency_cm-1": 31, "speed_km_per_s": 3.5, "lifetime_ps": 7.7, "percent_of_heat": 2.5}, {"branch": 1, "at": "q = (0, 1/5, 1/5)", "equivalent_wavevectors": 4, "frequency_cm-1": 37, "speed_km_per_s": 3.1, "lifetime_ps": 6.2, "percent_of_heat": 2.5}, {"branch": 3, "at": "q = (0, 1/5, 0)", "equivalent_wavevectors": 2, "frequency_cm-1": 48, "speed_km_per_s": 5.3, "lifetime_ps": 2.9, "percent_of_heat": 2.1}], "heat_capacity_weighted_anharmonic_linewidth_percent_of_frequency": 4.8, "cubic_forces_at_classical_thermal_displacements_percent_of_harmonic": 19, "four_phonon_percent_of_heat_carrying_phonons_scattering": 13, "tunnelling_percent_of_conductivity": 41}, "ground_state": {"method": "r²SCAN+U", "program": "dft", "energy_above_hull_meV_per_atom": 0, "magnetic_order": "ferrimagnetic", "kind_of_order_is_decided_in_this_method": false}, "notes_on_the_results": {"notes": ["The direction of the lowest principal value lies along b.", "The conductivity would be 11% higher without four-phonon scattering, and unchanged in the relaxation-time approximation.", "Our own correction for the longest sound waves, which phono3py's mesh samples poorly, gives 11% of the conductivity.", "The grains' walls are taken to scatter every phonon. The conductivity in grains includes 0.63 W/(m K) of tunnelling, which was calculated again with the walls' scattering added to the modes' widths. The values by axis within one grain include tunnelling.", "Tunnelling isn't calculated again for the mean values without four-phonon scattering and with one isotope of each element, but is held at 0.63 W/(m K).", "By the fitted force constants, the lowest optical mode at Γ is 76 cm⁻¹, with 58% of its kinetic energy on Sr, 17% on O and 15% on Mn; and the lowest mode of the waves that double the cell, at q = (0, 0, 1/2), is 61 cm⁻¹, with 36% of its kinetic energy on O, 23% on Sr, 22% on Mn (15% on Mn2) and 18% on P. A mode can be low because its atoms are heavy, so these shares needn't show which atom is held most loosely.", "At 600 K its phonons are strongly damped. Heat then also shifts their frequencies, which is left out, and can change the value by a third or more.", "A separate calculation of its harmonic spectrum, by frozen waves, found no imaginary mode at its own wavevectors.", "The remaining notes are on the crystal's structure and ground state.", "The magnetic order is undecided, since the lowest states are too close to rank with confidence.", "The gap depends on the order: in r²SCAN+U and on the same k-points, another state, with opposed spins and no net moment, has a gap that is 0.10 eV wider."]}, "run_times": {"this_property": ["Drawing of randomly displaced supercells: 9 s on 4 vCPUs (Intel Xeon).", "r²SCAN+U single point, 74 runs (spin-polarised): from 18 s (132 atoms, 2 k-points) to 3.4 min (220 atoms, 6 k-points) on 16 vCPUs (AMD EPYC), summing to 76 min.", "PBEsol+U single point, 2 runs (44 atoms, spin-polarised): 15 s (3×3×3 k-mesh) and 29 s (72 k-points) on 16 vCPUs (AMD EPYC).", "PBEsol+U relaxation (44 atoms, 3×3×3 k-mesh, spin-polarised, 6 steps): 26 s on 16 vCPUs (AMD EPYC).", "PBEsol+U single point with band energies, 2 runs (44 atoms, 72 k-points, spin-polarised): 41 s (bands at 31 k-points) and 95 s (bands at 77 k-points) on 16 vCPUs (AMD EPYC).", "PBEsol+U DFPT permittivity and Born charges with their ground state (44 atoms, 3×3×3 k-mesh, further k-points of its own for the field's response, spin-polarised): 2.3 min on 16 vCPUs (AMD EPYC).", "phono3py and FourPhonon, phonon Boltzmann transport with three-phonon scattering and randomly sampled four-phonon processes, after a fit of force constants to given forces (44 atoms, 125 three-phonon q-points): 27 min on 16 vCPUs (AMD EPYC).", "Together these used 29 vCPU-hours."]}}